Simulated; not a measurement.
{"formula": "K2Ru(SO4)2·6H2O", "space_group": "P2_1/c", "property": "pair of antisites", "of": {"defect": "K and Ru on each other's sites", "charge": 0}, "method": {"name": "r²SCAN supercell, relaxed in a fixed cell", "program": "dft", "known_error": "It wasn't checked against measurement; in our tests larger cells changed it by up to 0.52 eV, and may change it by more where the two atoms aren't neighbours or leave their sites."}, "notes": ["Only the neutral defect was calculated, though in a crystal with a gap a charged one may cost less.", "The remaining notes are on the crystal's structure and ground state.", "The gap in r²SCAN is typically 20 to 30% too narrow, by our tests."], "caution": "Some of these results are doubtful; see the notes after them.", "values": {"energy_to_exchange_two_nearby_atoms_eV": null}, "structure": {"cell": {"a": 6.142, "b": 12.257, "c": 8.863, "beta": 104.89}, "sites": [["K", "4e", 0.3531, 0.155, 0.6422], ["Ru", "2a", 0, 0, 0], ["H", "4e", 0.0026, 0.1918, 0.8623], ["H", "4e", 0.0683, 0.6028, 0.7692], ["H", "4e", 0.0951, 0.1222, 0.2569], ["H", "4e", 0.3237, 0.0871, 0.2209], ["H", "4e", 0.3314, 0.6478, 0.5283], ["H", "4e", 0.3514, 0.559, 0.4067], ["S", "4e", 0.2714, 0.6318, 0.0843], ["O", "4e", 0.041, 0.1186, 0.832], ["O", "4e", 0.0486, 0.6705, 0.1004], ["O", "4e", 0.1706, 0.1136, 0.1728], ["O", "4e", 0.2441, 0.57, 0.9375], ["O", "4e", 0.3173, 0.5688, 0.508], ["O", "4e", 0.379, 0.5599, 0.2173], ["O", "4e", 0.4217, 0.727, 0.085]], "relaxed_in": "r²SCAN", "starting_structure": "a calculated one from the Materials Project"}, "ground_state": {"method": "r²SCAN", "program": "dft", "energy_above_hull_meV_per_atom": 27, "magnetic_order": "none"}, "notes_on_the_results": {"notes": ["Its energy isn't settled. Of the 43 atoms over 5.1 Å away, it moves 3 by more than the 0.5 Å that is allowed. The largest such move is H's 0.85 Å, so the supercell may be too small for it, or the crystal unstable. In a supercell of 124 atoms that repeats every 9.4 Å, the calculation gave 2.51 eV for the exchange of K–Ru (4.77 Å). A lone swap's energy in this crystal may be very different, so nothing here counts as a value. A learned potential (PET-OMat) gave DFT its first guess."]}, "run_times": {"this_property": ["The learned potential PET-OMat, relaxations of a supercell with an antisite pair (124 atoms, 3 defect positions): 8.3 min on 16 vCPUs (AMD EPYC).", "r²SCAN relaxation in a fixed cell, 6 runs (124 atoms, 6 k-points): from 44 s (9 steps) to 1.8 min (13 steps) on 16 vCPUs, summing to 6.8 min.", "r²SCAN single point, 11 runs: from 8 s (62 atoms, 12 k-points) to 97 s (124 atoms, 16 k-points) on 16 vCPUs, summing to 8.6 min.", "Together these used 6.3 vCPU-hours.", "Its runs, timed or not, include those on the perfect crystal."]}}